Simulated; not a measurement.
{"step": "SiH4* → SiH3* + H*", "covered_by": "F*, 12 in the cell, or 11.9 a nm²", "face": "Rh(111)", "about": "Part of a network of reactions for the thermal atomic layer deposition of Rh on itself. The slab was cut from the crystal at rev-vdW-DF2's lattice (a = 3.811 Å), and is 6.6 Å thick, with its lowest 50% of atoms held. In rev-vdW-DF2's tests of this slab with Cl, CO and an adatom, a finer k-mesh than the energies' moved an energy of adsorption by up to 0.01 eV (0.6%), a wider cell (where the site was the same) by 0.04 eV (2.1%), and more held layers by 0.06 eV (3.0%), where the percentages are of those energies' mean size. The clean slab has no moment in rev-vdW-DF2, but r²SCAN+rVV10 has a magnetic state that is 3 meV an atom lower, which isn't used.", "method": "Plane-wave PAW DFT in our DFT code. rev-vdW-DF2 made the structures and vibrations, from starts that learned potentials proposed, and r²SCAN+rVV10, optB88-vdW and RPBE are single points on those structures. optB88-vdW is close kin to rev-vdW-DF2, so their agreement shows little. RPBE has no dispersion, so it binds large fragments too weakly, to the slab and to each other. A star marks what is adsorbed. Energies are electronic, with no zero-point energy unless they say so. PET-MAD ran with D3 dispersion. The slab is Rh64, with its lowest 32 atoms held, in a cell of 1.01 nm² by 22.5 Å, with a dipole correction. Its k-mesh is 2×2 shifted for structures and 3×3 shifted for energies, which are extrapolated from a Gaussian smearing of 0.2 eV. Each energy had a search for lower electronic states. rev-vdW-DF2's also tested for a magnet, and the other methods have spin only where it found one. In a bond or a structure the slab's atoms are marked (s) and the layer's (l), and z is from the slab's highest atom under the layer alone. Atoms count as bonded within 1.22 times the sum of their covalent radii plus 0.1 Å, and hollows of different stacking aren't told apart. Wavenumbers are with the slab held still, so by the reduced mass the stretch of a bond to one of its atoms is too low, by up to about half where that atom is much the lighter. The layer is held still too, so the stretch of a heavy atom's bond to one of its light atoms can be several times too low. The layer's copies are spectators, and whatever the equation names is added to them. Every structure has that same count, which stay whole on the slab but are arranged anew, and its energy is taken against the layer alone, as its own search arranged it, which needn't be the lowest way. What is added can squeeze the spectators into the rest of a small cell, which can cost more than on a wide face at this coverage. Only a metal atom that is added, bare or in a complex, may bond to spectators, and not if one of its ligands is their like. Any other bond to one counts as another species, and so as another step. Whether such a layer would form, or last at a process's temperature, isn't tested here. Each reactant and product is at its lowest found, in a cell of its own with the whole layer. But SiH4* was sought by landing the free molecule, so a lower form may lie behind a barrier. A path may pass through such a form, and the values still count from the given one.", "the_layer_alone_in_rev-vdW-DF2": {"copies_by_their_bonds": {"F to 2 Rh": 6, "F to 1 Rh": 4, "F to 3 Rh": 2}}, "search": "The learned potential PET-MAD began 18 scans and 40 guesses with the bonds half made, tried tops in 32 further arrangements of the spectators, and refined the lowest. DFT tried 3 of its lowest paths, and a lower one may exist. Moves between sites, of the spectators too, are taken to be faster than the step.", "known_errors": ["Against 15 barriers of small molecules on Ru, Rh, Ir and NiAl, derived from measurements (three are those of functionals that match molecular beams, one of them RPBE), the mean absolute error was 0.41 eV (46% of the mean size) in rev-vdW-DF2, 0.50 (55%) in r²SCAN+rVV10, 0.35 (39%) in optB88-vdW and 0.16 (18%) in RPBE. On average rev-vdW-DF2 put the 7 from the gas 0.56 eV (77%) too low, the 5 splittings on the surface 0.29 eV (31%) too low and the 3 recombinations 0.28 eV (22%) too high. In rev-vdW-DF2, 29 differences between them of over 0.2 eV (0.87 on average) were 58% off, and 86% had the right sign. So rev-vdW-DF2 missed our pass mark (0.2 eV and 25%, with differences under 50% off and 85% right in sign). RPBE met it. Trends between faces are barely tested. No measured case had a halogen, a precursor or a large ligand, or was on Mo or a silicide.", "That check is of clean faces. Among spectators only two values were checked, water's binding among O on Ru and CO's barrier to burning among O on Rh (with 0.44 of a layer, against the measured 0.5), and the mean absolute error was 0.18 eV (20% of the mean size) in rev-vdW-DF2, 0.33 (37%) in r²SCAN+rVV10, 0.18 (21%) in optB88-vdW and 0.27 (30%) in RPBE. These are too few for a pass.", "A lower arrangement may exist. A fragment that is no step's reactant has seldom had such a start.", "Of 161 random states and tops on covered faces, a search twice as long from another seed found one lower by over 0.1 eV for 29 (18%), by 1.12 eV at most, and only a higher one for 25. It found one for 1 of the 2 that had none.", "In 14 random cases with no spin in the narrower cells, VASP's r²SCAN+rVV10 gave the saddles' heights over their two ends within 0.008 eV of this program's on average (1.0% of their mean size), and 0.04 eV at worst."], "outcome": "The top is a saddle that was converged on DFT's forces, with a negative curvature along its mode. DFT relaxations from its two sides gave the structures before and after it. Those could stop at 0.05 eV/Å, so either may be a shelf and no true minimum.", "top_above_the_reactants_eV": {"covered": {"r²SCAN+rVV10": 0.26, "optB88-vdW": 0.82, "RPBE": 1.17}}, "top_above_the_free_molecule_eV": {"covered": {"r²SCAN+rVV10": -0.68, "optB88-vdW": -0.1, "RPBE": 1.11, "signs": "differ, but only by RPBE's"}}, "top_above_the_products_eV": {"covered": {"r²SCAN+rVV10": -0.27, "optB88-vdW": 0.11, "RPBE": 0.22}}, "reaction_energy_eV": {"covered": {"rev-vdW-DF2": 0.57, "r²SCAN+rVV10": 0.53, "optB88-vdW": 0.71, "RPBE": 0.95, "range": "0.42 eV, 61% of their mean size (0.18 eV without RPBE)", "signs": "agree"}}, "entrance": {"about": "A rough estimate of what it costs to get through the layer. PET-MAD pressed the molecule through the layer onto the slab and lifted it off in several ways, and DFT relaxed only the highest point of the lowest one or two, with the height of its centre held and springs that keep its bonds from stretching far, which can raise it. A point whose layer then moved by over 0.8 Å is passed over, so the easiest way in may be lower. It lay 2.7 Å from the slab. That is no saddle, it includes any rearranging of the layer, and the factor has no entropy.", "above_the_free_molecule_eV": {"rev-vdW-DF2": 0.42, "r²SCAN+rVV10": 0.25, "optB88-vdW": 0.35, "RPBE": 1.01, "range": "0.76 eV, 150% of their mean size (0.17 eV without RPBE)", "signs": "agree"}, "°C": [200, 300, 400], "log10_Boltzmann_factor": {"rev-vdW-DF2": [-4.4, -3.7, -3.1], "r²SCAN+rVV10": [-2.7, -2.2, -1.9], "optB88-vdW": [-3.7, -3.0, -2.6], "RPBE": [-10.7, -8.9, -7.5], "range": [8.0, 6.7, 5.6], "range_without_RPBE": [1.7, 1.5, 1.2]}}, "rates": {"about": "By transition-state theory, at kT/h over the highest in free energy of the top and the two sides, with no tunnelling, diffusion or count of equivalent paths. Where two fragments meet, a constant is per site, and is to be multiplied by both coverages. The adsorbate's atoms vibrate harmonically on a rigid slab, with imaginary modes and those under 50 cm⁻¹ raised to that, which understates the entropy of what is loosely bound. They leave out the layer's own vibrations and the entropy of its arrangements.", "°C": [200, 300, 400], "forward": {"rev-vdW-DF2_zero_point_change_to_the_top_eV": -0.04, "rev-vdW-DF2_prefactor_over_the_top_at_300_°C_per_s": "7.2e+11", "log10_rate_constant_per_s": {"rev-vdW-DF2": [5.8, 6.9, 7.6], "r²SCAN+rVV10": [6.8, 7.8, 8.6], "optB88-vdW": [3.6, 5.0, 6.1], "RPBE": [-0.2, 1.9, 3.4], "range": [7.0, 5.9, 5.2], "range_without_RPBE": [3.2, 2.8, 2.5]}}, "backward": {"rev-vdW-DF2_zero_point_change_to_the_top_eV": -0.03, "rev-vdW-DF2_prefactor_over_the_top_at_300_°C_per_s": "3.3e+12", "log10_rate_constant_per_s": {"rev-vdW-DF2": [12.4, 12.5, 12.5], "r²SCAN+rVV10": [13.0, 13.1, 13.1], "optB88-vdW": [11.6, 11.8, 12.0], "RPBE": [10.4, 10.8, 11.1], "range": [2.6, 2.3, 2.0], "range_without_RPBE": [1.4, 1.3, 1.1]}}, "from_the_gas": {"about": "Of an ideal gas that is trapped at every collision, and then either leaves or takes this step, on 15 sites a nm². It assumes a free way to where the path begins, which may be a ready hole in the layer, so the real chance may be orders of magnitude lower, as by the entrance's factor.", "collisions_per_site_and_s_at_10_Pa": [14000.0, 13000.0, 12000.0], "log10_chance_per_collision_if_the_way_in_is_free": {"rev-vdW-DF2": [-0.6, -0.9, -1.1], "r²SCAN+rVV10": [0.0, -0.1, -0.1], "optB88-vdW": [-2.0, -2.1, -2.1], "RPBE": [-14.9, -12.8, -11.2], "range": [14.9, 12.7, 11.1], "range_without_RPBE": [2.0, 2.0, 2.0]}}}, "in_rev-vdW-DF2": {"apart": {"SiH4*": "H to 1 Rh", "H*": "H to 3 Rh", "SiH3*": "Si to 1 Rh"}, "along_the_path": {"before": {"eV_against_the_top_on_the_structures_mesh": -0.02, "parting_Si1–H2_Å": 1.78, "bonded": "Si to 2 Rh; H to 1 Rh (×2)"}, "top": {"eV_against_the_top_on_the_structures_mesh": 0.0, "parting_Si1–H2_Å": 2.08, "bonded": "Si to 2 Rh; H to 1 Rh (×2)"}, "after": {"eV_against_the_top_on_the_structures_mesh": -0.04, "parting_Si1–H2_Å": 2.47, "bonded": "Si to 3 Rh; H to 2 Rh; H to 1 Rh"}}, "at_the_top": {"bonds_to_the_slab_Å": {"Si1–Rh(s)": [2.38, 2.49], "H2–Rh(s)": [1.61], "H4–Rh(s)": [1.66]}, "own_bonds_Å": {"Si1–H3": 1.48, "Si1–H4": 1.75, "Si1–H5": 1.48}, "bader_charge_e": 0.72, "bader_charges_e": {"Si1": 2.18, "H2": -0.03, "H3": -0.56, "H4": -0.3, "H5": -0.57}, "work_function_eV": {"the_layer_alone": 8.14, "with_it": 7.27}, "wavenumbers_cm-1": "305i 152 167 289 311 481 541 574 630 909 1012 1665 1863 2183 2210", "to_the_nearest_spectators_Å": ["H4–F(l) 2.38", "H2–F(l) 2.81", "H2–F(l) 2.91"], "structure_Å": "Si1 0.00 0.00 2.10; H2 1.74 0.87 1.34; H3 0.90 -0.62 3.10; H4 -0.88 -1.46 1.71; H5 -1.01 0.89 2.72; Rh(s) -0.60 -1.33 0.07; Rh(s) 0.80 0.90 0.04; F(l) -0.54 -3.81 1.65; F(l) 3.44 3.09 1.58; F(l) 4.64 0.69 1.60"}}, "notes": ["Where a top lies below the reactants or the products, the barrier is only the rise to the higher of those."], "doubts": ["Some of these results are doubtful; see the notes after them."], "notes_on_the_results": {"doubts": ["On PET-MAD 17 of 56 starts of SiH4* broke up, so it may split where it reaches the slab, as most of those starts put it in a ready hole in the layer. Its state is only the lowest that stayed whole.", "In rev-vdW-DF2 2 of 5 starts of SiH3* didn't stay as they were. The lowest of those became 3 H* + Si*, 6.60 eV below the given state, which may be short-lived."]}, "run_times": ["a search for a fragment's layers with the learned potential PET-MAD (88 atoms): 1,709 s on 16 vCPUs (AMD EPYC).", "anneals by molecular dynamics, and relaxations with a learned potential, and not DFT (76 atoms): 104 s on one shared H100.", "relaxations with a learned potential, and not DFT (76 atoms): 2 s on one shared H100.", "rev-vdW-DF2 relaxation of a slab in our DFT code, 4 runs (76 atoms): 58 to 104 s each on 16 vCPUs (AMD EPYC).", "rev-vdW-DF2 single point on a slab in our DFT code, with a search for lower electronic states, 3 runs (76 to 81 atoms): 21 to 402 s each on 16 vCPUs (AMD EPYC, Intel Xeon).", "a search for a fragment's poses with the learned potential PET-MAD (69 atoms): 144 s on 16 vCPUs (AMD EPYC).", "a search for a fragment's poses among spectators with the learned potential PET-MAD (81 atoms): 984 s on 16 vCPUs (Intel Xeon).", "a search for a step's saddles with the learned potential PET-MAD (81 atoms): 1,148 s on 16 vCPUs (Intel Xeon).", "rev-vdW-DF2 search for a saddle and its ends in our DFT code, with the learned potential PET-MAD choosing the steps (81 atoms): 1,396 s on 16 vCPUs (Intel Xeon).", "r²SCAN+rVV10 single point on a slab in our DFT code, with a search for lower electronic states, 2 runs (76 to 81 atoms): 120 to 1,180 s each on 16 vCPUs (AMD EPYC, Intel Xeon).", "optB88-vdW single point on a slab in our DFT code, with a search for lower electronic states, 2 runs (76 to 81 atoms): 36 to 66 s each on 16 vCPUs (AMD EPYC, Intel Xeon).", "RPBE single point on a slab in our DFT code, with a search for lower electronic states, 2 runs (76 to 81 atoms): 35 s each on 16 vCPUs (AMD EPYC).", "rev-vdW-DF2 force constants of an adsorbate by finite differences in our DFT code (81 atoms): 822 s on 16 vCPUs (Intel Xeon)."]}